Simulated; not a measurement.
{"formula": "Sr4Ta3O10", "space_group": "I4/mmm", "property": "plasma frequency and Fermi velocity", "method": {"name": "r²SCAN", "program": "The DFT code and BoltzTraP2 26.3.1", "known_error": "In our tests on 28 metals, its plasma frequencies missed the measured ones by 13% in the median and were mostly too high, most of all in the magnets Fe and FeSn, at 1.7 and 2.6 times the measured."}, "notes": ["BoltzTraP2 interpolated the bands from 106 irreducible k-points. The sums over the Fermi surface are at 300 K, without spin–orbit coupling. The plasma frequency is Drude's, unscreened. All electrons are taken to have one mean free path λ, which isn't calculated. Correlations that make electrons heavier are left out."], "values": {"plasma_frequency_eV": 3.73, "rms_fermi_velocity_1e5_m_per_s": 5.72, "resistivity_times_mean_free_path_1e-16_ohm_m2": 21.1, "lowest_plasma_frequency_eV": 1.75, "highest_plasma_frequency_eV": 4.4, "resistivity_times_mean_free_path_along_best_axis_1e-16_ohm_m2": 16.1, "resistivity_times_mean_free_path_along_worst_axis_1e-16_ohm_m2": 56.0}, "structure": {"cell": {"a": 4.032, "c": 28.662}, "sites": [["Sr", "4e", 0, 0, 0.2964], ["Sr", "4e", 0, 0, 0.4313], ["Ta", "2a", 0, 0, 0], ["Ta", "4e", 0, 0, 0.1407], ["O", "4c", 0, 0.5, 0], ["O", "4e", 0, 0, 0.0708], ["O", "4e", 0, 0, 0.2118], ["O", "8g", 0, 0.5, 0.1403]], "relaxed_in": "r²SCAN", "starting_structure": "a calculated one from the Open Quantum Materials Database"}, "ground_state": {"method": "r²SCAN", "program": "dft", "energy_above_hull_meV_per_atom": 77, "magnetic_order": "none"}, "notes_on_the_results": {"notes": ["The plasma frequency is 4.40 eV in the ab plane and 1.75 along c, with a root mean square of 3.73. On their own k-mesh, these sums have 0.22 states per eV and atom at the Fermi level.", "The resistivity times λ is 16.1 × 10⁻¹⁶ Ω m² in the ab plane and 56.0 along c, with a harmonic mean of 21.1."]}, "run_times": {"this_property": ["r²SCAN single point with band energies, 3 runs (17 atoms, 200 k-points): from 7 s (bands at 45 k-points) to 19 s (bands at 320 k-points) on 16 vCPUs (AMD EPYC), summing to 38 s.", "BoltzTraP2, band interpolation and Boltzmann transport, 2 runs (17 atoms, 7 bands): 4 s (45 irreducible k-points) and 5 s (106 irreducible k-points) on 4 vCPUs (AMD EPYC).", "Together these used 11 vCPU-minutes."]}}